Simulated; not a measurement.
{"formula": "CaAu2F12", "space_group": "P-4m2", "property": "infrared spectrum", "method": {"name": "r²SCAN+rVV10, from the harmonic vibrations at Γ and the Born charges, with the response to a field in r²SCAN", "program": "dft", "known_error": "In our tests of r²SCAN on 200 measured infrared and Raman lines of 41 crystals, half of the frequencies were within 1.6% and nine in ten within 7%, soft ones worst, but no intensity was compared with a measurement."}, "notes": ["By symmetry, the optical modes are 6A1 + 3B1, seen in Raman spectra alone; 6B2 + 12E, seen in both Raman and infrared spectra; and 3A2, seen in neither.", "Only a few kinds of bond are examined in naming a mode's motion, so it may also stretch others.", "The lines are at their harmonic, transverse frequencies, and a negative one is imaginary. Stability away from Γ wasn't calculated. Intensities are areas, averaged over directions and for a mole of the formula as it's written. A relative one has the largest as 100, and is null where symmetry forbids the line. Brackets give the direction of the field that is absorbed. Only the main shares of the kinetic energy are given.", "The values leave out spin–orbit coupling.", "The remaining notes are on the crystal's structure and ground state.", "A real form can lie above another if it is made at high pressure or temperature. DFT can also misrank two forms, as r²SCAN puts rutile above anatase, and hcp Co above bcc.", "In our tests on compounds of Rh, Ir, Pd, Pt or Au with oxygen or a halogen, the gap in r²SCAN+rVV10 was typically 30 to 50% narrower than HSE06's, which may itself be too wide."], "caution": "Some of these results are doubtful; see the notes after them.", "values": {"infrared_active_lines": 18, "strongest_line_cm-1": null, "as_calculated_for_the_unstable_structure": {"strongest_line_cm-1": 630, "its_intensity_km_per_mol": 548, "total_intensity_km_per_mol": 1859, "highest_polar_longitudinal_frequency_cm-1": 685, "lines": [{"frequency_cm-1": -47, "symmetry": "E (⊥ c)", "relative_intensity": 8, "raman_active": true, "kinetic_energy": "F 79%", "motion": "turns AuF₆ groups"}, {"frequency_cm-1": 69, "symmetry": "A1", "relative_intensity": null, "raman_active": true, "kinetic_energy": "Au 69%, F 31%", "motion": "shifts AuF₆ groups"}, {"frequency_cm-1": 76, "symmetry": "E (⊥ c)", "relative_intensity": 1, "raman_active": true, "kinetic_energy": "Au 51%, F 49%", "motion": "shifts AuF₆ groups"}, {"frequency_cm-1": 78, "symmetry": "A2", "relative_intensity": null, "raman_active": false, "kinetic_energy": "F 100%", "motion": "turns AuF₆ groups"}, {"frequency_cm-1": 89, "symmetry": "B1", "relative_intensity": null, "raman_active": true, "kinetic_energy": "F 100%", "motion": "turns AuF₆ groups"}, {"frequency_cm-1": 98, "symmetry": "E (⊥ c)", "relative_intensity": 1, "raman_active": true, "kinetic_energy": "F 88%", "motion": "turns AuF₆ groups"}, {"frequency_cm-1": 149, "symmetry": "E (⊥ c)", "relative_intensity": 55, "raman_active": true, "kinetic_energy": "Ca 65%, F 31%"}, {"frequency_cm-1": 169, "symmetry": "B2 (∥ c)", "relative_intensity": 14, "raman_active": true, "kinetic_energy": "Ca 86%"}, {"frequency_cm-1": 181, "symmetry": "E (⊥ c)", "relative_intensity": 0, "raman_active": true, "kinetic_energy": "F 98%", "motion": "bends AuF₆ groups"}, {"frequency_cm-1": 217, "symmetry": "E (⊥ c)", "relative_intensity": 0, "raman_active": true, "kinetic_energy": "F 99%", "motion": "bends AuF₆ groups"}, {"frequency_cm-1": 236, "symmetry": "A2", "relative_intensity": null, "raman_active": false, "kinetic_energy": "F 100%", "motion": "bends AuF₆ groups"}, {"frequency_cm-1": 236, "symmetry": "E (⊥ c)", "relative_intensity": 4, "raman_active": true, "kinetic_energy": "F 90%", "motion": "bends AuF₆ groups"}, {"frequency_cm-1": 253, "symmetry": "B2 (∥ c)", "relative_intensity": 0, "raman_active": true, "kinetic_energy": "F 94%", "motion": "bends AuF₆ groups"}, {"frequency_cm-1": 254, "symmetry": "E (⊥ c)", "relative_intensity": 1, "raman_active": true, "kinetic_energy": "F 94%", "motion": "bends AuF₆ groups"}, {"frequency_cm-1": 255, "symmetry": "B1", "relative_intensity": null, "raman_active": true, "kinetic_energy": "F 100%", "motion": "bends AuF₆ groups"}, {"frequency_cm-1": 264, "symmetry": "A1", "relative_intensity": null, "raman_active": true, "kinetic_energy": "F 95%", "motion": "bends AuF₆ groups"}, {"frequency_cm-1": 267, "symmetry": "E (⊥ c)", "relative_intensity": 3, "raman_active": true, "kinetic_energy": "F 86%", "motion": "bends AuF₆ groups"}, {"frequency_cm-1": 288, "symmetry": "B2 (∥ c)", "relative_intensity": 10, "raman_active": true, "kinetic_energy": "F 84%", "motion": "bends AuF₆ groups"}, {"frequency_cm-1": 304, "symmetry": "A1", "relative_intensity": null, "raman_active": true, "kinetic_energy": "F 92%", "motion": "bends AuF₆ groups"}, {"frequency_cm-1": 324, "symmetry": "E (⊥ c)", "relative_intensity": 24, "raman_active": true, "kinetic_energy": "F 84%, Au 16%", "motion": "bends AuF₆ groups"}, {"frequency_cm-1": 586, "symmetry": "A2", "relative_intensity": null, "raman_active": false, "kinetic_energy": "F 100%", "motion": "stretches Au–F antisymmetrically"}, {"frequency_cm-1": 586, "symmetry": "B1", "relative_intensity": null, "raman_active": true, "kinetic_energy": "F 100%", "motion": "stretches Au–F antisymmetrically"}, {"frequency_cm-1": 590, "symmetry": "A1", "relative_intensity": null, "raman_active": true, "kinetic_energy": "F 100%", "motion": "stretches Au–F"}, {"frequency_cm-1": 591, "symmetry": "B2 (∥ c)", "relative_intensity": 0, "raman_active": true, "kinetic_energy": "F 100%", "motion": "stretches Au–F"}, {"frequency_cm-1": 611, "symmetry": "A1", "relative_intensity": null, "raman_active": true, "kinetic_energy": "F 99%", "motion": "stretches Au–F"}, {"frequency_cm-1": 612, "symmetry": "B2 (∥ c)", "relative_intensity": 6, "raman_active": true, "kinetic_energy": "F 99%", "motion": "stretches Au–F antisymmetrically"}, {"frequency_cm-1": 630, "symmetry": "E (⊥ c)", "relative_intensity": 100, "raman_active": true, "kinetic_energy": "F 84%, Au 16%", "motion": "stretches Au–F antisymmetrically"}, {"frequency_cm-1": 641, "symmetry": "E (⊥ c)", "relative_intensity": 35, "raman_active": true, "kinetic_energy": "F 82%, Au 18%", "motion": "stretches Au–F antisymmetrically"}, {"frequency_cm-1": 656, "symmetry": "A1", "relative_intensity": null, "raman_active": true, "kinetic_energy": "F 83%, Au 17%", "motion": "stretches Au–F antisymmetrically"}, {"frequency_cm-1": 657, "symmetry": "B2 (∥ c)", "relative_intensity": 77, "raman_active": true, "kinetic_energy": "F 83%, Au 17%", "motion": "stretches Au–F antisymmetrically"}]}}, "structure": {"cell": {"a": 6.015, "c": 6.465}, "sites": [["Ca", "1a", 0, 0, 0], ["Au", "2g", 0, 0.5, 0.2391], ["F", "2g", 0, 0.5, 0.5316], ["F", "2g", 0, 0.5, 0.9435], ["F", "8l", 0.2066, 0.2579, 0.2282]], "relaxed_in": "r²SCAN+rVV10", "starting_structure": "a calculated one from the Materials Project"}, "ground_state": {"method": "r²SCAN+rVV10", "program": "dft", "energy_above_hull_meV_per_atom": 34, "magnetic_order": "none"}, "notes_on_the_results": {"notes": ["No line or strength counts as a value, since the structure is unstable.", "The Born charges, as means over directions and each element's atoms, are 2.38 for Ca, 2.75 for Au and −0.66 for F. A line's dipole needn't follow from the mean Born charges, since their principal values run from 2.23 to 3.25 for Au and from −1.38 to −0.22 for F.", "An imaginary frequency means that in r²SCAN+rVV10 the crystal would distort along that vibration. Moving the atoms along the vibration at 47i cm⁻¹ would lower the space group to Pm or C2, or further, depending on how its components are combined.", "The remaining notes are on the crystal's structure and ground state.", "The crystal lies 34 meV per atom above another structure of this formula, one built by analogy in space group C2."]}, "run_times": {"this_property": ["r²SCAN+rVV10 finite-difference Γ-point phonons with their ground state (15 atoms, 5×5×5 k-mesh): 1.8 min on 16 vCPUs (AMD EPYC).", "r²SCAN DFPT permittivity and Born charges with their ground state (15 atoms, 5×5×5 k-mesh, further k-points of its own for the field's response): 20 s on 16 vCPUs (AMD EPYC).", "Together these used 34 vCPU-minutes."]}}